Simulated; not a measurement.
{"formula": "Pd2OF2", "space_group": "I4_1/amd", "property": "band gap", "method": {"name": "HSE06, without phonons or spin–orbit coupling, but for the values that name the coupling", "program": "dft", "known_error": "We have no test on such crystals, and in our tests on nine compounds of Pd, Pt or Ir without moments, none an oxide, fluoride or chloride, HSE06 missed the measured gap by 0.3 eV on average, either way."}, "notes": ["If this gap lies between the filled and the empty d levels of Pd, excitations within that shell can absorb light far below it.", "HSE06's band edges were sought on its k-mesh, at points where the ground state's bands lie at or near their edges, and where its own levels pointed to a narrower gap. So a place that symmetry doesn't fix is usually taken from those bands, and is only rough.", "Coordinates of k are in the reciprocal axes of the conventional cell."], "values": {"band_gap_eV": 2.92, "gap_type": "direct", "valence_top_at": "near k = (0.11, 0.11, 0)", "conduction_bottom_at": "near k = (0.11, 0.11, 0)", "least_direct_gap_eV": 2.92, "band_gap_with_spin_orbit_eV": 2.9}, "structure": {"origin_choice": 2, "cell": {"a": 6.006, "c": 10.414}, "sites": [["Pd", "8c", 0, 0, 0], ["O", "4a", 0, 0.75, 0.125], ["F", "8e", 0, 0.25, 0.1309]], "relaxed_in": "r²SCAN", "starting_structure": "a calculated one from the Open Quantum Materials Database"}, "ground_state": {"method": "r²SCAN", "program": "dft", "energy_above_hull_meV_per_atom": 109, "band_gap_eV": 1.21, "magnetic_order": "none"}, "notes_on_the_results": {"notes": ["The valence bands are as high at Γ, to within 0.01 eV.", "The conduction bands are as low at a point near k = (0.22, 0, 0), to within 0.01 eV.", "The gap with spin–orbit coupling is HSE06's, less the 0.02 eV that the coupling takes from the gap in r²SCAN on this structure."]}, "run_times": {"this_property": ["HSE06 single point with band energies (10 atoms, 75 k-points, bands at 6 k-points): 14 s on 16 vCPUs (AMD EPYC).", "r²SCAN+SOC single point with band energies (10 atoms, 75 k-points, with a search for the band edges over many further k-points): 6 s on 16 vCPUs (AMD EPYC).", "Together these used 5.3 vCPU-minutes.", "Of these, the runs added for a study of the band edges with spin–orbit coupling (methods run: r²SCAN+SOC) used 96 vCPU-seconds.", "A calculation may also rest on runs that weren't added for it."]}}